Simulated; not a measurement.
{"formula": "NaSi3BO8", "space_group": "P-1", "property": "electronic permittivity and Born charges", "method": {"name": "HSE06 perturbation theory, with the ions held, on the structure from r²SCAN", "program": "dft", "known_error": "In our tests of HSE06 on 19 crystals without moments, the electronic permittivity was typically 2% from the measured one, and at worst 35% too low."}, "notes": ["The indices and the reflectance, at normal incidence, hold well below the gap and above the vibrations, and the polarisability is by Clausius and Mossotti's relation. A single permittivity is a mean over directions, and the single index and the reflectance follow from the mean electronic permittivity. The principal indices are listed lowest first, and the birefringence is their spread.", "Tensors have x along a and y in the plane of a and b, and a Born tensor is that of the atom at its site's listed position, with a row for each direction of the field. An element's sites are numbered in the structure's order.", "The structure's stability wasn't tested in HSE06.", "The remaining notes are on the crystal's structure and ground state.", "The gap in r²SCAN is typically 20 to 30% too narrow, by our tests."], "structure": {"cell": {"a": 6.818, "b": 7.194, "c": 7.441, "alpha": 115.37, "beta": 100.68, "gamma": 107.03}, "sites": [["Na", "2i", 0.1322, 0.2629, 0.2483], ["Si", "2i", 0.2096, 0.8161, 0.1964], ["Si", "2i", 0.3192, 0.8028, 0.6009], ["Si", "2i", 0.3541, 0.5471, 0.8192], ["B", "2i", 0.2216, 0.173, 0.8523], ["O", "2i", 0.0035, 0.143, 0.8722], ["O", "2i", 0.2035, 0.7085, 0.3491], ["O", "2i", 0.2119, 0.9427, 0.7492], ["O", "2i", 0.2349, 0.6506, 0.982], ["O", "2i", 0.2721, 0.2801, 0.7303], ["O", "2i", 0.2748, 0.571, 0.6101], ["O", "2i", 0.3827, 0.3103, 0.0735], ["O", "2i", 0.4181, 0.0619, 0.3256]], "relaxed_in": "r²SCAN", "starting_structure": "a measured one from the Crystallography Open Database"}, "values": {"electronic_permittivity": 2.41, "refractive_index": 1.55, "principal_refractive_indices": [1.546, 1.555, 1.56], "birefringence": 0.014, "reflectance_below_the_gap": 0.047, "electronic_polarisability_Å3_per_formula_unit": 11.2, "electronic_permittivity_tensor": [[2.43, 0, 0.01], [0, 2.42, -0.01], [0.01, -0.01, 2.39]], "born_charges_e": [{"site": "Na", "mean": 1.15, "tensor": [[1.14, 0.02, -0.02], [0.02, 1.19, -0.01], [-0.04, -0.02, 1.14]]}, {"site": "Si1", "mean": 3.34, "tensor": [[3.62, 0.06, 0.06], [0.15, 2.96, 0.13], [-0.05, -0.17, 3.44]]}, {"site": "Si2", "mean": 3.26, "tensor": [[3.04, 0.05, -0.06], [-0.01, 3.37, -0.06], [0.07, -0.3, 3.37]]}, {"site": "Si3", "mean": 3.22, "tensor": [[3.1, 0.04, 0.01], [-0.13, 3.42, -0.28], [0.02, -0.07, 3.16]]}, {"site": "B", "mean": 2.57, "tensor": [[2.87, -0.15, 0.14], [0, 2.6, 0.04], [0.09, 0.39, 2.23]]}, {"site": "O1", "mean": -1.74, "tensor": [[-2.88, 0.11, -0.19], [-0.02, -1.21, 0.08], [-0.18, 0.06, -1.12]]}, {"site": "O2", "mean": -1.7, "tensor": [[-1.14, -0.02, -0.13], [0, -1.6, 0.55], [-0.14, 0.69, -2.35]]}, {"site": "O3", "mean": -1.68, "tensor": [[-1.75, 0.48, 0.52], [0.47, -1.8, -0.49], [0.5, -0.48, -1.49]]}, {"site": "O4", "mean": -1.75, "tensor": [[-1.99, 0.13, 0.84], [0.15, -1.17, -0.21], [0.82, -0.22, -2.09]]}, {"site": "O5", "mean": -1.61, "tensor": [[-1.15, -0.01, 0.03], [-0.06, -2.4, 0.18], [0.03, 0.01, -1.27]]}, {"site": "O6", "mean": -1.7, "tensor": [[-1.09, 0.16, -0.13], [0.21, -2.34, 0.53], [-0.15, 0.56, -1.68]]}, {"site": "O7", "mean": -1.66, "tensor": [[-1.8, -0.23, -0.65], [-0.17, -1.26, -0.04], [-0.58, -0.16, -1.93]]}, {"site": "O8", "mean": -1.7, "tensor": [[-1.97, -0.64, -0.43], [-0.62, -1.74, -0.4], [-0.39, -0.3, -1.4]]}]}, "measured": ["Measured: refractive index 1.565 (at 589 nm, middle principal value, immersion in white light).", "Measured: refractive index 1.573 (reedmergnerite, single crystal, at 589 nm, greatest principal value).", "Measured: refractive index 1.554 (reedmergnerite, single crystal, at 589 nm, least principal value)."], "ground_state": {"method": "r²SCAN", "program": "dft", "energy_above_hull_meV_per_atom": 0, "magnetic_order": "none"}, "run_times": {"this_property": ["HSE06 single point (26 atoms, 8 k-points): 14 s on 16 vCPUs (AMD EPYC).", "HSE06 DFPT permittivity and Born charges with their ground state (26 atoms, 8 k-points, further k-points of its own for the field's response): 74 s on 16 vCPUs (AMD EPYC).", "Together these used 23 vCPU-minutes."]}}